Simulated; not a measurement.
{"formula": "HfO2", "space_group": "Pca2_1", "property": "point defect", "of": {"defect": "Mn on Hf's site"}, "method": {"name": "r²SCAN supercell at one k-point, searched from several starting structures in PBEsol, relaxed in VASP, given its energies by single points in our DFT code, corrected for its size, and set against HSE06's band edges, with VASP's changes of energy in a larger supercell of 192 atoms", "program": "VASP 6.6.1 for the supercells' structures, with our DFT code for their energies, our DFT code for the band edges and the permittivity, and pydefect 0.10.1 for the correction", "known_error": "Twenty-nine levels of Ti to Cu, nearly all in tetrahedral semiconductors, were 0.2 eV from measured ones on average, but both in gaps of over 3.5 eV were 0.8 too high; formation energies were 0.5 eV off for Schottky and Frenkel pairs, nearly all in halides, and a like calculation of neutral oxygen vacancies was 0.8 eV off; those tests had no larger supercell. This method failed a later check on 3d metals on a host atom's site, though it would have passed without the cases in Ge. It missed 8 of 35 measured levels, and we allowed at most a fifth. With each missed one put at a band edge, it was off by 19% of the gap on average, and a guess of mid-gap by 23%. That leaves out 10 more, which it hadn't been run for. Of the 19 in hosts other than Ge it missed 1, and was off by 10%, against that guess's 24%. All those tests but the oxygen vacancies' had VASP's energies for the supercells, and not our DFT code's. The cells weren't relaxed again in our DFT code, which would usually change the energies only slightly. A capture's relaxation and emission peak are more sensitive to that."}, "notes": ["Those differ slightly, which adds to the error of any difference between the runs, and can by itself fail a check.", "Charges from +3 to −3 were calculated, in a supercell of 96 atoms whose images lie 10.5 Å apart. There, at one mean-value k-point, away from Γ, VASP relaxed 75 defect structures with PBEsol, and then, with r²SCAN, the best at each charge that the defect held. A relaxation stops, often at its first step in the second functional, once it is predicted to gain under 4 meV more in the first or 8 meV in the second, and that gain is counted. One that runs out of steps may have up to 50 meV left. The size correction (after Kumagai and Oba) uses a static permittivity of 19 to 24 by axis.", "The remaining notes are on the crystal's structure and ground state.", "The gap in r²SCAN is typically 20 to 30% too narrow, by our tests."], "caution": "Some of these results are doubtful; see the notes after them.", "values": {"host_band_gap_eV": 6.08, "stable_charges": [1, 0, -1, -2], "further_charges_may_be_stable": true, "transition_levels": [{"charges": "+1/0", "above_valence_band_eV": 0.81, "below_conduction_band_eV": 5.28}, {"charges": "0/-1", "above_valence_band_eV": 2.29, "below_conduction_band_eV": 3.79}, {"charges": "-1/-2", "above_valence_band_eV": 3.12, "below_conduction_band_eV": 2.96}], "formation_energy_with_fermi_level_at_valence_band_top_eV": {"+1": 0.49, "0": 1.3, "-1": 3.59, "-2": 6.71, "-3": 12.82}, "formation_energy_with_fermi_level_in_mid_gap_eV": 0.55, "growth_for_these_energies": {"favours_the_defect": "most", "chemical_potentials_from_elements_at_0_K_eV": {"Mn": -3.83, "Hf": -9.14}, "in_equilibrium_with": ["solid MnO₂ from the Materials Project"]}, "unpaired_electrons": {"+1": 2, "0": 3, "-1": 4, "-2": 5}, "capture_of_a_carrier": {"charge_before": -2, "captures": "hole", "zero_phonon_line_eV": 3.12, "relaxation_energy_eV": 1.19, "mean_phonon_energy_meV": 55, "huang_rhys_factor": 21.4, "classical_barrier_to_nonradiative_capture_eV": 0.79, "emission_peak_if_radiative_eV": 1.93, "emission_width_at_300_K_eV": 0.68}}, "structure": {"cell": {"a": 5.247, "b": 5.031, "c": 5.06}, "sites": [["Hf", "4a", 0.0325, 0.233, 0], ["O", "4a", 0.133, 0.43, 0.3602], ["O", "4a", 0.2321, 0.9611, 0.7499]], "relaxed_in": "r²SCAN", "starting_structure": "a calculated one from the Materials Project"}, "ground_state": {"method": "r²SCAN", "program": "our DFT code", "energy_above_hull_meV_per_atom": 20, "magnetic_order": "none"}, "notes_on_the_results": {"notes": ["Aligned by the mean electrostatic potential, HSE06's valence-band top lies 0.71 eV below r²SCAN's, and its conduction-band bottom 0.47 eV above r²SCAN's, whose gap is 4.90 eV with the supercell's settings. These values leave out spin–orbit coupling, which narrows the ground state's gap by 0.05 eV. Unless it is said below, a deep level stays put while those edges move, so its depth changes by that edge's shift.", "The formation energies and levels are from single points in our DFT code with r²SCAN, at the same k-point, on the structures that VASP relaxed: the perfect cell's and the defect's at charges of +3, +2, +1, 0, −1, −2 and −3. The elements' energies are our DFT code's too, as the chemical potentials are. The structures, the spins, the orbitals that decide which states count, the changes in the larger supercell and the relaxation that follows a capture are VASP's. So are r²SCAN's own gap and band edges above, and the energy by which the perfect crystal traps a carrier, which therefore compares only roughly with the energies here.", "With r²SCAN, VASP also relaxed the states that are stable or nearly so in a larger supercell, of 192 atoms whose images lie 14.3 Å apart, and corrected them likewise. That changed their energies by +0.22 eV at +3, +0.01 eV at +2, +0.02 eV at +1, +0.01 eV at 0, +0.01 eV at −1, +0.02 eV at −2 and +0.03 eV at −3. The results include those changes, while the structures, the relaxation that follows a capture and any other state's energy are the first cell's. Counting from the valence-band top, the first cell alone gave (+3/+1) at 0.18 eV; (+1/0) at 0.82 eV; (0/−1) at 2.29 eV; (−1/−2) at 3.11 eV. Not all of that is settled. A still larger cell might move (+3/+1) by up to as much again, either way.", "At a charge of +3, it has 6 O at 1.64 to 2.15 Å, where Hf had 7 O at 2.03 to 2.24 Å (of which 1 O is now 2.99 Å away), and lies 0.3 Å off the site. At a charge of +1, with two unpaired electrons and 75% of the atoms' spin on one Mn, it has 6 O at 1.90 to 1.98 Å, where Hf had 7 O at 2.03 to 2.24 Å (of which 1 O is now 2.90 Å away), and lies 0.3 Å off the site. At a charge of 0, with three unpaired electrons and 95% of the atoms' spin on one Mn, it has 6 O at 1.88 to 2.06 Å, where Hf had 7 O at 2.03 to 2.24 Å (of which 1 O is now 2.91 Å away), and lies 0.3 Å off the site. At a charge of −1, with four unpaired electrons and 94% of the atoms' spin on one Mn, it has 5 O at 1.92 to 2.13 Å, where Hf had 7 O at 2.03 to 2.24 Å (of which 2 O are now 2.46 to 2.72 Å away). At a charge of −2, with five unpaired electrons and 95% of the atoms' spin on one Mn, it has 7 O at 2.07 to 2.49 Å, where Hf had 7 O at 2.03 to 2.24 Å.", "At a charge of −2 the defect can capture a hole from the valence-band top, which frees 3.12 eV. The atoms then move, by 3.1 amu^½ Å in mass-weighted distance, and give 1.19 eV to phonons, so the emission peaks at 1.93 eV. Of that relaxation, 0.30 eV is the correction for the cell's size, mostly for the ions' polarisation beyond it. The motion and its forces are only those within the cell. By the forces that set off that motion, the phonons' mean energy is 55 meV, and so the Huang–Rhys factor is 21. That makes the band 0.60 eV wide at half its height in the cold, and 0.68 eV at 300 K. The two states' parabolas cross 0.79 eV up, which is the classical barrier to capture without light. Any error in HSE06's gap passes into these energies. Stiff modes rule the phonons' mean energy, so the Huang–Rhys factor is a lower bound. This isn't the light of a transition within Mn's own d or f shells, which wasn't calculated. The hole is taken from its band's edge, though by this method it first traps itself in this crystal, by 0.57 eV, which would lower the zero-phonon line by as much. In our tests in GaN, this method's emission peaks were 0.15 to 0.9 eV too low.", "At a charge of +1 at least one starting structure didn't settle, or rearranged the whole cell, and is left out. Where Mn has a partly filled d or f shell, its levels are less sure, since r²SCAN misplaces such a shell. At a charge of +3 a state with two unpaired electrons lay lowest in PBEsol, but had some of its charge in a band. So the one that was kept, with no unpaired electrons, may be an excited state, and that charge more stable than it seems.", "The charge +2 misses being stable by 0.28 eV. But its hole is taken to move with the valence-band top from r²SCAN to HSE06, which adds 0.71 eV, while those at +3 aren't, in much the same structure. So it may be stable, and its energy and levels aren't settled. Whether a charge more positive than +1 is stable isn't known, since that turns on an energy that this method can't give.", "These numbers aren't settled, and are only for information. With the Fermi level at the valence-band top, the formation energy came out at 0.33 eV at a charge of +3 and 0.70 eV at +2. Counted from the valence-band top, the runs put the level (+3/+1) at 0.08 eV.", "O₂ is taken as no richer than at 1000 K and 1 bar, and all else is at 0 K. With the Fermi level less than 2.73 eV below the conduction-band bottom its energy is below zero, so it would form until it had pushed the Fermi level back.", "Only the nearest neighbours are listed, so longer bonds may be left out. HSE06 often makes so wide a gap too narrow, by a few tenths of an eV or, in the widest, by over 2 eV, so levels may lie further from one edge or both than is given, and one just inside the true gap may be missed. The edges' error also passes into the formation energies of charged states, and of those with a shallow or localised carrier.", "This defect has settled charges or levels only in r²SCAN, so no other functional confirms them. The defect wasn't calculated in DD-RSH-CAM.", "The remaining notes are on the crystal's structure and ground state.", "The crystal lies 20 meV per atom above another structure of this formula, a measured one (COD 1528988) in space group P2_1/c."]}, "run_times": {"this_property": ["Our DFT code, r²SCAN single point (12 atoms, 96 k-points): 13 s on 4 vCPUs (AMD EPYC).", "Our DFT code, HSE06 single point with band energies (12 atoms, 36 k-points, bands at 10 k-points): 60 s on 16 vCPUs (AMD EPYC).", "Our DFT code, r²SCAN single point with band energies (12 atoms, 128 k-points, bands at 4 k-points): 17 s on 4 vCPUs (AMD EPYC).", "Our DFT code, r²SCAN DFPT Γ-point phonons, permittivity and Born charges with their ground state (12 atoms, 96 k-points, further k-points of its own for the field's response): 32 s on 16 vCPUs (AMD EPYC).", "pydefect, finite-size charge corrections, 85 runs: 2 to 4 s each on 4 vCPUs, summing to 3.7 min.", "Our DFT code, r²SCAN single point, 8 runs (96 atoms, 1 k-point): from 1.7 min to 11 min (spin-polarised, charged cell) on 4 vCPUs (Intel Xeon), summing to 54 min.", "Its runs, timed or not, include those on the perfect crystal, and any on an element, but not those behind its hull of competing phases."]}}